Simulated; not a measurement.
{"formula": "FeU3(PO4)6", "space_group": "R3", "property": "electric field gradients and quadrupole couplings", "method": {"name": "r²SCAN+U (U = 2.5 eV on Fe and 1 eV on uranium)", "program": "dft", "known_error": "In our tests on 74 crystals, none a known magnet or with a U, 83 quadrupole couplings lay typically 10% from the measured ones, but small ones can be far off, and in four salts with nearly degenerate d orbitals Fe's Mössbauer splittings were mostly 1.6 to 3 times too large."}, "notes": ["The gradients are for atoms at rest. Vzz is the tensor's principal value of largest size. A coupling is the size of eQVzz/h, for the isotope's tabulated quadrupole moment Q (Stone, IAEA, INDC(NDS)-0833, 2021). A site's number counts its element's sites in the structure's order.", "Spin–orbit coupling is left out, which can move the gradients at and beside U. In our tests it moved some heavy elements' by next to nothing, and Bi's in Bi₂Se₃ by over half.", "The gradients are those of the magnetic state, whose order, uneven filling of the orbitals or slight distortion can give a site a gradient or an asymmetry that the structure's symmetry forbids. Where it makes a site's atoms differ, the largest is given. An NQR line leaves out the hyperfine field of that order, which would split it.", "The remaining notes are on the crystal's structure and ground state.", "The ground state's moments on uranium are the spins alone, without the orbital moments that spin–orbit coupling brings. The real moments on uranium, and their order, may be quite different, or they may vanish.", "In our tests on oxides, the gap in r²SCAN with a U missed measured ones by 0.5 eV on average, and was about as often too wide as too narrow.", "With spin–orbit coupling a gap in r²SCAN+U is usually too narrow, so it needn't be nearer the real one than the gap without.", "r²SCAN+U can choose the wrong magnetic order, or give one to a crystal that really has none."], "caution": "The crystal's structure or ground state is in some doubt; see the notes after the results.", "structure": {"cell": {"a": 9.007, "c": 23.325}, "sites": [["Fe", "3a", 0, 0, 0.0017], ["U", "3a", 0, 0, 0.2147], ["U", "3a", 0, 0, 0.5009], ["U", "3a", 0, 0, 0.7126], ["P", "9b", 0.0097, 0.2794, 0.1022], ["P", "9b", 0.0202, 0.7171, 0.608], ["O", "9b", 0.0043, 0.8018, 0.2649], ["O", "9b", 0.0402, 0.2199, 0.7612], ["O", "9b", 0.0476, 0.2007, 0.0519], ["O", "9b", 0.0376, 0.826, 0.5539], ["O", "9b", 0.1595, 0.6971, 0.325], ["O", "9b", 0.1552, 0.4718, 0.8254], ["O", "9b", 0.1608, 0.4623, 0.1129], ["O", "9b", 0.1829, 0.7162, 0.6189]], "relaxed_in": "r²SCAN+U (U = 2.5 eV on Fe and 1 eV on uranium)", "starting_structure": "a guess, made by putting other elements into another crystal's structure, and relaxing or resizing it with learned potentials"}, "values": {"sites": {"Fe": {"Vzz_1e21_V_per_m2": 0.101, "asymmetry": 0.0}, "U1": {"Vzz_1e21_V_per_m2": null}, "U2": {"Vzz_1e21_V_per_m2": null}, "U3": {"Vzz_1e21_V_per_m2": null}, "P1": {"Vzz_1e21_V_per_m2": -2.93, "asymmetry": 0.21}, "P2": {"Vzz_1e21_V_per_m2": -3.21, "asymmetry": 0.27}, "O1": {"Vzz_1e21_V_per_m2": 9.31, "asymmetry": 0.07, "Vzz_axis": "towards a neighbouring P", "isotope": "17O", "quadrupole_coupling_size_MHz": 5.77, "highest_NQR_line_MHz": 1.73}, "O2": {"Vzz_1e21_V_per_m2": 9.26, "asymmetry": 0.07, "Vzz_axis": "towards a neighbouring P", "isotope": "17O", "quadrupole_coupling_size_MHz": 5.73, "highest_NQR_line_MHz": 1.72}, "O3": {"Vzz_1e21_V_per_m2": 9.99, "asymmetry": 0.08, "Vzz_axis": "towards a neighbouring P", "isotope": "17O", "quadrupole_coupling_size_MHz": 6.18, "highest_NQR_line_MHz": 1.85}, "O4": {"Vzz_1e21_V_per_m2": 9.26, "asymmetry": 0.04, "Vzz_axis": "towards a neighbouring P", "isotope": "17O", "quadrupole_coupling_size_MHz": 5.73, "highest_NQR_line_MHz": 1.72}, "O5": {"Vzz_1e21_V_per_m2": 9.14, "asymmetry": 0.07, "Vzz_axis": "towards a neighbouring P", "isotope": "17O", "quadrupole_coupling_size_MHz": 5.66, "highest_NQR_line_MHz": 1.7}, "O6": {"Vzz_1e21_V_per_m2": 9.12, "asymmetry": 0.03, "Vzz_axis": "towards a neighbouring P", "isotope": "17O", "quadrupole_coupling_size_MHz": 5.64, "highest_NQR_line_MHz": 1.69}, "O7": {"Vzz_1e21_V_per_m2": 9.22, "asymmetry": 0.05, "Vzz_axis": "towards a neighbouring P", "isotope": "17O", "quadrupole_coupling_size_MHz": 5.71, "highest_NQR_line_MHz": 1.71}, "O8": {"Vzz_1e21_V_per_m2": 10.0, "asymmetry": 0.1, "Vzz_axis": "towards a neighbouring P", "isotope": "17O", "quadrupole_coupling_size_MHz": 6.2, "highest_NQR_line_MHz": 1.86}}}, "ground_state": {"method": "r²SCAN+U", "program": "dft", "energy_above_hull_meV_per_atom": 0, "magnetic_order": "ferromagnetic"}, "notes_on_the_results": {"notes": ["In 10²¹ V/m², Vzz comes out as +0.5 (asymmetry 0.00) at U1, −3.44 (asymmetry 0.00) at U2 and +16.6 (asymmetry 0.00) at U3. That isn't given as a value, since the f shell may be partly filled, and this calculation can't be relied on for which of its orbitals are filled.", "By Löwdin's projections, O1's p orbital along the axis of Vzz holds 1.50 electrons, and the two across it 1.74 each on average; O3's p orbital along the axis of Vzz holds 1.57 electrons, and the two across it 1.79 each on average; O8's p orbital along the axis of Vzz holds 1.57 electrons, and the two across it 1.78 each on average. These counts move charge from anions to cations, so they compare only between sites with like neighbours, and to about 0.03 electron. In our tests such counts followed large changes of a gradient, but not always those of about 10%.", "The remaining notes are on the crystal's structure and ground state.", "The electrons with a U may settle in several states, and this is the lowest that a search found in this cell."]}, "run_times": {"this_property": ["r²SCAN+U single point with electric field gradients (34 atoms, 4×4×4 k-mesh, spin-polarised): 75 s on 16 vCPUs (Intel Xeon).", "r²SCAN+U single point (34 atoms, 4×4×4 k-mesh, spin-polarised): 62 s on 16 vCPUs (Intel Xeon).", "Together these used 37 vCPU-minutes."]}}